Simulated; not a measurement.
{"formula": "CaAl2O(BO3)2", "space_group": "R-3c", "property": "point defect", "of": {"defect": "Al on Ca's site"}, "method": {"name": "HSE06 supercell at one k-point, with the atoms held where r²SCAN left them after a search in PBEsol, and corrected for its size", "program": "VASP 6.6.1, with our DFT code for the band gap and the permittivities, and pydefect 0.10.1 for the correction"}, "notes": ["Charges from +1 to −1 were calculated, in a supercell of 96 atoms whose images lie 9.6 Å apart. There, at one mean-value k-point, away from Γ, VASP relaxed ten defect structures with PBEsol, and then, with r²SCAN, the best at each charge that the defect held. A relaxation stops, often at its first step in the second functional, once it is predicted to gain under 4 meV more in the first or 8 meV in the second, and that gain is counted. One that runs out of steps may have up to 50 meV left. The size correction (after Kumagai and Oba) uses a static permittivity of 4.1 to 6.3 by axis.", "Only the nearest neighbours are listed, so longer bonds may be left out.", "The remaining notes are on the crystal's structure and ground state.", "The gap in r²SCAN is typically 20 to 30% too narrow, by our tests."], "caution": "Some of these results are doubtful; see the notes after them.", "values": {"host_band_gap_eV": 6.59, "stable_charges": [1, 0, -1], "transition_levels": [{"charges": "+1/0", "above_valence_band_eV": 5.02, "below_conduction_band_eV": 1.57}, {"charges": "0/-1", "above_valence_band_eV": 5.38, "below_conduction_band_eV": 1.2}]}, "structure": {"cell": {"a": 4.821, "c": 46.675}, "sites": [["Ca", "6b", 0, 0, 0], ["Al", "12c", 0, 0, 0.2141], ["B", "12c", 0, 0, 0.1343], ["O", "6a", 0, 0, 0.25], ["O", "36f", 0.0316, 0.4032, 0.0314]], "relaxed_in": "r²SCAN", "starting_structure": "a calculated one from the Materials Project"}, "ground_state": {"method": "r²SCAN", "program": "our DFT code", "energy_above_hull_meV_per_atom": 20, "magnetic_order": "none"}, "notes_on_the_results": {"notes": ["VASP then ran HSE06 on three of the defect's structures and on the perfect cell, with the atoms held. Those are the states that were stable in r²SCAN or might become so, and the hybrid hasn't tested any other charge. The valence-band top is the perfect cell's highest level, moved by r²SCAN's step from its k-point to the true top, and the gap of 6.6 eV is HSE06's by our DFT code.", "As the Fermi level rises through the gap, the defect's charge goes from +1 to 0, then −1. (+1/0) lies 5.02 eV above the valence-band top and 1.57 eV below the conduction-band bottom. (0/−1) lies 5.38 eV above the valence-band top and 1.20 eV below the conduction-band bottom.", "Counting from the valence-band top, the study from r²SCAN's energies, in the same gap, has (+1/0) at 5.15 eV; (0/−1) at 5.77 eV.", "At a charge of +1, it has 6 O at 2.07 Å, where Ca had 6 O at 2.38 Å. At a charge of 0, with one unpaired electron and 60% of the atoms' spin on one Al, it has 4 O at 1.94 to 2.28 Å, where Ca had 6 O at 2.38 Å (of which 2 O are now 2.86 to 2.89 Å away), and lies 0.3 Å off the site. At a charge of −1, it has 5 O at 2.23 to 2.65 Å, where Ca had 6 O at 2.38 Å (of which 1 O is now 3.03 Å away).", "HSE06 often makes so wide a gap too narrow, by a few tenths of an eV or, in the widest, by over 2 eV, so levels may lie further from one edge or both than is given, and one just inside the true gap may be missed."], "on_the_method": {"known_error": "This sort of defect wasn't checked systematically, but donors' levels deeper than 0.1 eV were 0.3 eV from measured ones on average, and anion vacancies' 0.5 eV."}}, "run_times": {"this_property": ["Our DFT code, r²SCAN single point (24 atoms, 49 k-points): 8 s on 4 vCPUs (Intel Xeon 6975P-C).", "Our DFT code, HSE06 single point (24 atoms, 16 k-points): 17 s on 16 vCPUs (AMD EPYC).", "Our DFT code, r²SCAN single point with band energies (24 atoms, 100 k-points, bands at 4 k-points): 10 s on 4 vCPUs (AMD EPYC).", "Our DFT code, r²SCAN DFPT Γ-point phonons, permittivity and Born charges with their ground state (24 atoms, 49 k-points, further k-points of its own for the field's response): 34 s on 16 vCPUs (AMD EPYC).", "pydefect, finite-size charge corrections, 11 runs: 2 to 3 s each on 4 vCPUs, summing to 31 s.", "Its runs, timed or not, include those on the perfect crystal, and the semilocal search for the defect's structures."]}}